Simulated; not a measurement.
{"formula": "YAm4O9", "space_group": "Imm2", "property": "Bader charges", "method": {"name": "r²SCAN, with Bader's analysis of the density", "program": "our DFT code", "known_error": "In our tests on over 100 crystals, our DFT code's and VASP's mean charges of an element differed by 0.01 e in the median, and by about 0.3 e at most, in perchlorates, where our DFT code's match a calculation with all the electrons."}, "notes": ["Sites are numbered by element in the order of the structure's list, and are given only where an element's atoms differ by 0.05 e or more.", "A Bader charge is not an oxidation state: in a salt it's usually smaller, and in an alloy it also counts how the atoms share the space.", "Our own script averages the atoms' charges, and gives any maximum of the density on a bond between two like atoms of a non-metal or metalloid to those atoms.", "Electrons between the atoms, as in an electride, count as an atom's unless the density has a maximum there.", "The values leave out spin–orbit coupling.", "The remaining notes are on the crystal's structure and ground state.", "Nearly all the compounds of Am from which the hull is built are copies of like elements' compounds, so a missing competing phase is likelier than usual.", "A partly filled 5f shell has several states in r²SCAN, and a calculation can end in one that is up to 0.1 eV per atom above the lowest, with another gap and another ranking of the magnetic orders. In our tests against measurement, r²SCAN bound trivalent americium too weakly, by about 0.8 eV for each Am atom, and tetravalent by 0.4. So it can make americium divalent where it really isn't.", "r²SCAN can give a metal moments that are too large, or that the real one lacks, and can choose the wrong order."], "caution": "The crystal's structure or ground state is in some doubt; see the notes after the results.", "structure": {"cell": {"a": 3.787, "b": 19.206, "c": 5.423}, "sites": [["Y", "2a", 0, 0, 0], ["Am", "4d", 0, 0.1991, 0.0505], ["Am", "4d", 0, 0.3954, 0.0552], ["O", "2b", 0, 0.5, 0.2878], ["O", "4d", 0, 0.0824, 0.3039], ["O", "4d", 0, 0.1055, 0.7989], ["O", "4d", 0, 0.2957, 0.3016], ["O", "4d", 0, 0.3042, 0.8013]], "relaxed_in": "r²SCAN", "starting_structure": "a guess, made by putting other elements into another crystal's structure, with its cell estimated from like compounds, by learned potentials and a fit to DFT's volumes"}, "values": {"mean_charges_e": {"Y": 2.2, "Am": 2.29, "O": -1.26}, "charges_of_unlike_sites_e": {"Am1": 2.32, "Am2": 2.26, "O1": -1.35, "O2": -1.34, "O3": -1.25, "O4": -1.2, "O5": -1.22}, "mean_basin_volumes_Å3": {"Y": 13.3, "Am": 16.1, "O": 13.3}}, "ground_state": {"method": "r²SCAN", "program": "our DFT code", "energy_above_hull_meV_per_atom": 45, "magnetic_order": "ferromagnetic", "kind_of_order_is_decided_in_this_method": false}, "notes_on_the_results": {"notes": ["The remaining notes are on the crystal's structure and ground state.", "The ground state's moments on americium are the spins alone, without the orbital moments that spin–orbit coupling brings. The real moments on americium, and their order, may be quite different, or they may vanish.", "The magnetic order is undecided, since the lowest states are too close to rank with confidence.", "r²SCAN puts the filled 5f levels of americium too high and the empty ones too low, which can close a gap, and then makes its magnetic order unreliable. Such salts are usually insulators, so the real crystal may well have a gap."]}, "run_times": {"this_property": ["Our DFT code, r²SCAN single point with Bader charges (14 atoms, 480 k-points, spin-polarised): 2.6 min on 16 vCPUs (Intel Xeon)."]}}